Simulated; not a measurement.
{"formula": "Sr2AuSn6", "space_group": "Amm2", "property": "Bader charges", "method": {"name": "r²SCAN, with Bader's analysis of the density", "program": "our DFT code", "known_error": "In our tests on over 100 crystals, our DFT code's and VASP's mean charges of an element differed by 0.01 e in the median, and by about 0.3 e at most, in perchlorates, where our DFT code's match a calculation with all the electrons."}, "notes": ["Sites are numbered by element in the order of the structure's list, and are given only where an element's atoms differ by 0.05 e or more.", "A Bader charge is not an oxidation state: in a salt it's usually smaller, and in an alloy it also counts how the atoms share the space.", "Our own script averages the atoms' charges, and gives any maximum of the density on a bond between two like atoms of a non-metal or metalloid to those atoms.", "Electrons between the atoms, as in an electride, count as an atom's unless the density has a maximum there.", "The values leave out spin–orbit coupling.", "The remaining notes are on the crystal's structure and ground state.", "r²SCAN puts grey tin, the reference for Sn, about 0.1 eV per atom too far below white tin, the metal (against the real difference in Mehl et al., arXiv:2010.07168). So a metal's formation energy can be about 0.1 eV too high for each Sn atom, as our fit to measured intermetallics also finds, with a wide scatter. That changes its energy above the hull only where elemental Sn is a competing phase."], "structure": {"cell": {"a": 4.618, "b": 4.532, "c": 25.224}, "sites": [["Sr", "2a", 0, 0, 0], ["Sr", "2a", 0, 0, 0.3351], ["Au", "2b", 0.5, 0, 0.552], ["Sn", "2a", 0, 0, 0.6153], ["Sn", "2a", 0, 0, 0.7295], ["Sn", "2b", 0.5, 0, 0.1163], ["Sn", "2b", 0.5, 0, 0.2304], ["Sn", "2b", 0.5, 0, 0.4462], ["Sn", "2b", 0.5, 0, 0.8784]], "relaxed_in": "r²SCAN", "starting_structure": "a calculated one from the Alexandria database"}, "values": {"mean_charges_e": {"Sr": 1.38, "Au": -1.14, "Sn": -0.27}, "charges_of_unlike_sites_e": {"Sr1": 1.42, "Sr2": 1.35, "Sn1": 0.08, "Sn2": -0.2, "Sn3": 0.11, "Sn4": -0.22, "Sn5": -0.61, "Sn6": -0.78}, "mean_basin_volumes_Å3": {"Sr": 20.5, "Au": 28.4, "Sn": 32.4}}, "ground_state": {"method": "r²SCAN", "program": "our DFT code", "energy_above_hull_meV_per_atom": 53, "magnetic_order": "none"}, "run_times": {"this_property": ["Our DFT code, r²SCAN single point with Bader charges (9 atoms, 432 k-points): 47 s on 4 vCPUs (AMD EPYC)."]}}